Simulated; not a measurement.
{"formula": "Ba5Ru2O10", "space_group": "C222_1", "property": "dielectric response", "method": {"name": "r²SCAN finite displacements for the vibrations and the Born charges, by forces and Berry phases, and HSE06 perturbation theory for the electronic permittivity, at 0 K, in its magnetic order and averaged over that order's domains", "program": "dft", "known_error": "In our tests of this method on magnetic insulators in which HSE06 gave a value, most of them with a U, the electronic permittivity was typically 5% from the measured one (12 crystals, whose mean errors reached 10%), and the static one typically 7% (15, many measured at room temperature, whose mean errors reached 21%), but no tested crystal had a moment on a 4d or 5d metal."}, "notes": ["Perturbation theory here doesn't take r²SCAN with spin, so the electronic permittivity is HSE06's, on the same structure.", "The indices and the reflectance, at normal incidence, hold well below the gap and above the vibrations, and the polarisability is by Clausius and Mossotti's relation. A single permittivity is a mean over directions, and the single index and the reflectance follow from the mean electronic permittivity. The principal indices are listed lowest first, and the birefringence is their spread.", "Tensors have x along a and y in the plane of a and b, and a Born tensor is that of the atom at its site's listed position, with a row for each direction of the field. An element's sites are numbered in the structure's order.", "The listed frequencies are harmonic, at Γ and transverse, with each degenerate set given once. Stability away from Γ wasn't calculated.", "The static permittivity is for a cell that keeps its shape, so it leaves out any part from a piezoelectric strain.", "The remaining notes are on the crystal's structure and ground state.", "r²SCAN can choose the wrong magnetic order, or give one to a crystal that really has none."], "caution": "Some of these results are doubtful; see the notes after them.", "values": {"static_permittivity": 20.9, "electronic_permittivity": 4.54, "ionic_permittivity": 16.4, "refractive_index": 2.13, "principal_refractive_indices": [2.08, 2.087, 2.223], "birefringence": 0.143, "reflectance_below_the_gap": 0.13, "electronic_polarisability_Å3_per_formula_unit": 35.8, "static_permittivity_tensor": [[19.4, 0, 0], [0, 24.6, 0], [0, 0, 18.8]], "electronic_permittivity_tensor": [[4.36, 0, 0], [0, 4.33, 0], [0, 0, 4.94]], "born_charges_e": [{"site": "Ba1", "mean": 2.62, "tensor": [[3.1, 0, 0.05], [0, 3.11, 0], [0, 0, 1.66]]}, {"site": "Ba2", "mean": 2.77, "tensor": [[2.8, -0.03, -0.3], [-0.03, 2.68, 0.01], [-0.31, -0.01, 2.82]]}, {"site": "Ba3", "mean": 3.34, "tensor": [[2.69, -0.25, -0.19], [-0.24, 2.72, -0.05], [0.06, -0.06, 4.61]]}, {"site": "Ru", "mean": 4.41, "tensor": [[3.97, 0.07, 0.06], [0.07, 3.98, 0.05], [0.21, -0.02, 5.28]]}, {"site": "O1", "mean": -2.85, "tensor": [[-2.45, 0, 0], [0, -2.22, 0.01], [0, -0.08, -3.88]]}, {"site": "O2", "mean": -2.15, "tensor": [[-1.27, 0, 0.03], [0, -2.73, 0], [0.03, 0, -2.46]]}, {"site": "O3", "mean": -2.38, "tensor": [[-1.4, 0.01, 0.08], [0.12, -3.13, 1.13], [-0.05, 1.21, -2.59]]}, {"site": "O4", "mean": -2.16, "tensor": [[-2.37, 0.63, 0.04], [0.62, -1.63, -0.03], [-0.04, 0.01, -2.48]]}, {"site": "O5", "mean": -2.33, "tensor": [[-2.58, -0.74, 1.0], [-0.72, -1.83, 0.54], [0.9, 0.53, -2.6]]}, {"site": "O6", "mean": -2.46, "tensor": [[-2.8, -0.79, -1.08], [-0.85, -1.88, -0.7], [-1.17, -0.69, -2.7]]}], "infrared_active_frequencies_cm-1": [40, 49, 65, 69, 69, 74, 76, 76, 82, 84, 86, 92, 92, 94, 96, 98, 100, 101, 105, 107, 109, 116, 116, 120, 121, 122, 127, 130, 148, 152, 155, 155, 161, 186, 191, 197, 209, 225, 225, 230, 256, 258, 259, 307, 308, 308, 315, 316, 318, 331, 364, 365, 365, 367, 371, 378, 421, 422, 425, 432, 483, 485, 486, 533, 566, 569, 583, 585, 587, 595, 597, 601, 680, 729, 734], "permittivity_that_each_adds": [0.03, 0.04, 0.06, 0.0, 0.45, 0.0, 0.28, 0.03, 0.02, 0.0, 0.01, 1.78, 0.01, 0.45, 0.01, 0.16, 0.39, 0.78, 0.03, 0.0, 2.06, 0.0, 1.57, 1.29, 0.16, 0.77, 0.05, 0.13, 0.06, 0.11, 0.03, 0.0, 2.07, 0.07, 0.0, 0.0, 0.39, 0.0, 0.0, 0.0, 0.0, 0.0, 0.0, 0.0, 0.0, 0.01, 0.0, 0.01, 0.01, 1.13, 0.03, 0.04, 0.02, 0.0, 0.01, 0.34, 0.0, 0.0, 0.0, 0.0, 0.18, 0.0, 0.17, 0.17, 0.01, 0.0, 0.01, 0.03, 0.0, 0.0, 0.35, 0.37, 0.17, 0.0, 0.0], "other_optical_frequencies_cm-1": [42, 50, 92, 95, 104, 106, 115, 129, 133, 152, 187, 209, 228, 256, 311, 317, 364, 368, 426, 483, 566, 585, 597, 733], "highest_polar_longitudinal_frequency_cm-1": 741}, "structure": {"cell": {"a": 5.976, "b": 10.368, "c": 17.887}, "sites": [["Ba", "4b", 0, 0.1651, 0.25], ["Ba", "8c", 0.0038, 0.4985, 0.1346], ["Ba", "8c", 0.0288, 0.1625, 0.4851], ["Ru", "8c", 0.0028, 0.168, 0.8262], ["O", "4a", 0.6194, 0, 0], ["O", "4b", 0, 0.6843, 0.25], ["O", "8c", 0.0171, 0.0131, 0.8817], ["O", "8c", 0.2216, 0.095, 0.748], ["O", "8c", 0.2242, 0.2465, 0.6156], ["O", "8c", 0.2386, 0.2429, 0.8817]], "relaxed_in": "r²SCAN", "starting_structure": "a guess, made by putting other elements into another crystal's structure, and relaxing or resizing it with learned potentials"}, "ground_state": {"method": "r²SCAN", "program": "dft", "energy_above_hull_meV_per_atom": 0, "magnetic_order": "antiferromagnetic"}, "notes_on_the_results": {"notes": ["Of the 16.4 that the ions add to the mean permittivity, 2.07 comes from the vibration at 161 cm⁻¹ (kinetic energy 55% Ba, 27% O and 18% Ru), 2.06 from that at 109 cm⁻¹ (71% Ba, 19% O and 10% Ru) and 1.78 from that at 92 cm⁻¹ (79% Ba and 17% O). The lowest vibration that adds 0.1 or more is at 69 cm⁻¹ (91% Ba), and adds 0.45. The polar vibrations' mean frequency, weighted by what each adds and taken over inverse squares, is 120 cm⁻¹.", "The lowest optical vibration's kinetic energy is 63% Ba, 23% O and 14% Ru, and the highest one's 94% O.", "Where the gap without exact exchange is narrow or closed, as it is here, HSE06's electronic permittivity can be far off.", "For comparison, the crystal was relaxed again and calculated wholly in PBEsol, with a U of 3.5 eV on Ru. Its volume there is 2.8% smaller. Its gap on the k-mesh is then 1.29 eV. That gives a mean electronic permittivity of 5.65 and a static one of 23.1, with the lowest vibration at 36 cm⁻¹. That relaxation, and any run in PBEsol with phonons or Berry phases, count in this record's times, but not in its values.", "The remaining notes are on the crystal's structure and ground state.", "The crystal's relaxation began in space group Cmc2_1 with 34 atoms in the primitive cell, and didn't keep that symmetry.", "Without a U, the gap in r²SCAN of a compound with moments on an open d shell can be several times too narrow.", "The ground state leaves out spin–orbit coupling, which is strong on Ru, and can change or remove the moments, and with them the order and any gap."]}, "run_times": {"this_property": ["r²SCAN finite-difference Γ-point phonons with their ground state (68 atoms, 24 k-points, spin-polarised): 2.9 h on 16 vCPUs (Intel Xeon).", "r²SCAN single point with Berry-phase polarisation, 103 runs (68 atoms, 84 k-points, spin-polarised): 2.2 to 22 min each on 16 vCPUs, summing to 13 h.", "HSE06 single point (68 atoms, 8 k-points, spin-polarised): 5.5 min on 16 vCPUs (Intel Xeon).", "HSE06 DFPT permittivity and Born charges with their ground state (68 atoms, 8 k-points, further k-points of its own for the field's response, spin-polarised): 35 min on 32 vCPUs (Intel Xeon).", "PBEsol+U single point, 2 runs (68 atoms, spin-polarised): 34 s (12 k-points) and 1.9 min (48 k-points) on 16 vCPUs (AMD EPYC).", "PBEsol+U relaxation (68 atoms, 12 k-points, spin-polarised, 6 steps): 75 s on 16 vCPUs (AMD EPYC).", "PBEsol+U single point with band energies, 2 runs (68 atoms, 48 k-points, spin-polarised): 3.7 min (bands at 37 k-points) and 4.0 min (bands at 33 k-points) on 16 vCPUs (AMD EPYC).", "PBEsol+U DFPT Γ-point phonons, permittivity and Born charges with their ground state (68 atoms, 24 k-points, further k-points of its own for the field's response, spin-polarised): 3.2 h on 16 vCPUs (Intel Xeon).", "Together these used 323 vCPU-hours."]}}